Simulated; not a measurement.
{"formula": "Mg3HgO4", "space_group": "Cmmm", "property": "point defect", "of": {"defect": "interstitial O"}, "method": {"name": "r²SCAN supercell at one k-point, searched from several starting structures in PBEsol, corrected for its size, and set against HSE06's band edges", "program": "VASP 6.6.1, with our DFT code for the band edges and the permittivity, and pydefect 0.10.1 for the correction", "known_error": "This sort of defect wasn't checked systematically, but donors' levels deeper than 0.1 eV were 0.4 eV from measured ones on average, and anion vacancies' 0.6 eV; formation energies were 0.5 eV off for Schottky and Frenkel pairs, nearly all in halides, and a like calculation of neutral oxygen vacancies was 0.8 eV off."}, "notes": ["Charges from 0 to −2 were calculated, in a supercell of 96 atoms whose images lie 10.8 Å apart. There, at one mean-value k-point, away from Γ, VASP relaxed nine defect structures with PBEsol, and then, with r²SCAN, the best at each charge that the defect held. A relaxation stops, often at its first step in the second functional, once it is predicted to gain under 4 meV more in the first or 8 meV in the second, and that gain is counted. One that runs out of steps may have up to 50 meV left. The size correction (after Kumagai and Oba) uses a static permittivity of 18 to 22 by axis.", "The remaining notes are on the crystal's structure and ground state.", "The gap in r²SCAN is typically 20 to 30% too narrow, by our tests."], "caution": "Some of these results are doubtful; see the notes after them.", "values": {"host_band_gap_eV": 2.15, "stable_charges": [0, -1, -2], "further_charges_may_be_stable": true, "transition_levels": [{"charges": "0/-1", "above_valence_band_eV": 2.0, "below_conduction_band_eV": 0.15}, {"charges": "-1/-2", "above_valence_band_eV": 2.09, "below_conduction_band_eV": 0.06}], "formation_energy_with_fermi_level_at_valence_band_top_eV": {"0": 2.09, "-1": 4.08, "-2": 6.17}, "formation_energy_with_fermi_level_in_mid_gap_eV": 2.09, "growth_for_these_energies": {"chemical_potentials_from_elements_at_0_K_eV": {"O": -0.81}, "in_equilibrium_with": ["the phases into which the crystal would decompose, in its place", "elemental Hg", "solid MgO from the Materials Project", "solid MgHgO₂ (structure by analogy)"]}, "unpaired_electrons": {"0": 0, "-1": 1, "-2": 0}}, "structure": {"cell": {"a": 6.297, "b": 8.805, "c": 3.1}, "sites": [["Mg", "2a", 0, 0, 0], ["Mg", "4f", 0.25, 0.25, 0.5], ["Hg", "2b", 0.5, 0, 0], ["O", "4h", 0.2184, 0, 0.5], ["O", "4i", 0, 0.2371, 0]], "relaxed_in": "r²SCAN", "starting_structure": "a guess, made by putting other elements into a known structure and scaling its cell"}, "ground_state": {"method": "r²SCAN", "program": "our DFT code", "energy_above_hull_meV_per_atom": 171, "magnetic_order": "none"}, "notes_on_the_results": {"notes": ["Aligned by the mean electrostatic potential, HSE06's valence-band top lies 0.74 eV below r²SCAN's, and its conduction-band bottom 0.17 eV above r²SCAN's, whose gap is 1.23 eV with the supercell's settings. These values leave out spin–orbit coupling, which narrows the ground state's gap by 0.05 eV. Unless it is said below, a deep level stays put while those edges move, so its depth changes by that edge's shift.", "At a charge of −2, it has 3 Mg at 1.88 to 2.00 Å and 1 Hg at 2.13 Å, and 2 O atoms have moved 0.8 Å away from it. At a charge of −1, with one unpaired electron and 83% of the atoms' spin on two O, it has 3 Mg at 1.90 to 2.11 Å and 1 O at 2.05 Å, and one O atom has moved 0.8 Å away from it. At a charge of 0, it has 1 O at 1.48 Å.", "By these energies the crystal can't form from O₂ at 1000 K and 1 bar (−1.10 eV for O), so, of the growths that its competing phases allow, the one that needs the least of that gas is taken, whether or not it is the best. These energies put the crystal 171 meV per atom above its competing phases of other formulas, so it is taken as level with them, which narrows the chemical potentials' range or fixes them. From its element at 0 K, whatever else that would form, it costs 0.81 eV less.", "No run was made at a positive charge, since the search stops where PBEsol shows no level of the defect's own for more holes, so such a state isn't ruled out. That near the conduction-band bottom, and at so high a charge, (−1/−2) may not lie in the gap at all, given the error of the correction for the cell's size.", "No growth is in equilibrium with so unstable a crystal. Its own atoms' chemical potentials are on average 0.17 eV higher than those that are used, and one element's may be many times that, which would shift the formation energies, but not the levels.", "The level (0/−1) lies inside r²SCAN's own conduction band, and would leave the gap if it moved with that edge to HSE06's. The level (−1/−2) lies inside r²SCAN's own conduction band, and would leave the gap if it moved with that edge to HSE06's. The charge −1 is stable by only 0.05 eV, which is within this method's error, so it may not be stable at all. Each charge's spin was chosen at a k-point that splits degenerate levels, and in PBEsol unless another came close there, so a higher one may be the true one. Only its likeliest places were calculated, so a lower one may have been missed. Only the nearest neighbours are listed, so longer bonds may be left out."]}, "run_times": {"this_property": ["Our DFT code, r²SCAN single point (8 atoms, 120 k-points): 4 s on 4 vCPUs (AMD EPYC).", "Our DFT code, HSE06 single point with band energies (8 atoms, 225 k-points, bands at 4 k-points): 50 s on 16 vCPUs (AMD EPYC).", "Our DFT code, r²SCAN single point with band energies (8 atoms, 250 k-points, bands at 4 k-points): 4 s on 4 vCPUs (AMD EPYC).", "Our DFT code, r²SCAN DFPT Γ-point phonons, permittivity and Born charges with their ground state (8 atoms, 180 k-points, further k-points of its own for the field's response): 21 s on 16 vCPUs (AMD EPYC).", "pydefect, finite-size charge corrections, 13 runs: 2 to 3 s each on 4 vCPUs (AMD EPYC), summing to 32 s.", "Its runs, timed or not, include those on the perfect crystal, and any on an element, but not those behind its hull of competing phases."]}}